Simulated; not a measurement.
{"formula": "Zr3Ta", "space_group": "Cmcm", "property": "electric field gradients and quadrupole couplings", "method": {"name": "r²SCAN", "program": "dft", "known_error": "In our tests on 74 crystals, 83 quadrupole couplings of various elements lay typically 10% from the measured ones, and within 25% four times in five, though small ones can be far off."}, "notes": ["The gradients are for atoms at rest. Vzz is the tensor's principal value of largest size. A coupling is the size of eQVzz/h, for the isotope's tabulated quadrupole moment Q (Stone, IAEA, INDC(NDS)-0833, 2021). A site's number counts its element's sites in the structure's order.", "Spin–orbit coupling is left out, which can move the gradients at and beside Ta. In our tests it moved some heavy elements' by next to nothing, and Bi's in Bi₂Se₃ by over half."], "caution": "Some of these results are doubtful; see the notes after them.", "values": {"sites": {"Zr1": {"Vzz_1e21_V_per_m2": -2.93, "asymmetry": 0.35, "isotope": "91Zr", "quadrupole_coupling_size_MHz": 12.5, "highest_NQR_line_MHz": 3.66}, "Zr2": {"Vzz_1e21_V_per_m2": -6.34, "asymmetry": 0.7, "isotope": "91Zr", "quadrupole_coupling_size_MHz": 27.0, "highest_NQR_line_MHz": 7.49}, "Ta": {"Vzz_1e21_V_per_m2": -4.62, "asymmetry": 0.48, "Vzz_axis": "along b", "isotope": "181Ta", "quadrupole_coupling_size_MHz": 354, "highest_NQR_line_MHz": 74.1}}}, "structure": {"cell": {"a": 7.288, "b": 10.162, "c": 4.723}, "sites": [["Zr", "4c", 0, 0.155, 0.25], ["Zr", "8g", 0.2403, 0.3932, 0.25], ["Ta", "4c", 0, 0.6519, 0.25]], "relaxed_in": "r²SCAN", "starting_structure": "a calculated one from the Alexandria database"}, "ground_state": {"method": "r²SCAN", "program": "dft", "energy_above_hull_meV_per_atom": 126, "magnetic_order": "none"}, "notes_on_the_results": {"notes": ["By Löwdin's projections, Ta's d orbitals hold 4.09 electrons, and dxy + dx²−y² − (dxz + dyz)/2 − dz² is +0.02, with z along the axis of Vzz. These counts move charge from anions to cations, so they compare only between sites with like neighbours, and to about 0.03 electron. A positive imbalance makes Vzz more positive, but uneven p orbitals, which aren't counted, often outweigh it.", "At Zr1 and Zr2, a coarser mesh of k-points may change the gradient by up to a quarter, or by 0.04 × 10²¹ V/m² where it is small."]}, "run_times": {"this_property": ["r²SCAN single point with electric field gradients, 2 runs (8 atoms): 13 s (1,100 k-points) and 25 s (2,178 k-points) on 16 vCPUs (Intel Xeon).", "r²SCAN single point (8 atoms, 576 k-points): 46 s on 4 vCPUs (Intel Xeon).", "Together these used 13 vCPU-minutes."]}}